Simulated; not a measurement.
{"formula": "La5Pt2", "space_group": "C2/c", "property": "surface energy and work function", "of": {"face": "(0 0 1)", "termination": "LaPt, with La at 0.72 Å beneath it as cut"}, "method": {"name": "r²SCAN on a slab", "program": "dft", "known_error": "In our r²SCAN tests on four faces of Fe and Ni, work functions were 0.25 to 1.0 eV too low, and Fe's mean surface energy matched measurement; other magnets' are untested."}, "notes": ["The slab was started in the crystal's magnetic order, and no other was tried at the face.", "The surface stress is rough: in our test on one face of a metal, it went from 0.8 to 1.9 N/m with the mesh and the thickness.", "The cut breaks 18.2 La–La (3.71 to 3.95 Å) and 9.9 La–Pt (2.97 to 3.05 Å) bonds per nm², for the two new faces together.", "The slab is bare and stoichiometric. A learned potential (PET-OMat) chose its cut and starting positions, from which r²SCAN relaxed it. A reconstruction may have been missed, and no other thickness was tried.", "The values leave out spin–orbit coupling."], "caution": "The crystal's structure or ground state is in some doubt; see the notes after the results.", "structure": {"cell": {"a": 17.659, "b": 6.857, "c": 7.366, "beta": 96.7}, "sites": [["La", "4e", 0, 0.0719, 0.25], ["La", "8f", 0.0934, 0.3966, 0.9239], ["La", "8f", 0.2172, 0.0665, 0.3234], ["Pt", "8f", 0.1099, 0.1952, 0.5807]], "relaxed_in": "r²SCAN", "starting_structure": "a calculated one from the Open Quantum Materials Database", "slab": {"atoms": 28, "thickness_A": 14.6, "surface_cell": {"a": 6.86, "b": 9.47, "gamma": 68.8}}}, "values": {"surface_energy_J_per_m2": 0.89, "work_function_eV": 2.92, "tensile_surface_stress_averaged_over_directions_N_per_m": 0.9, "outer_atoms_move_out_from_slab_middle_A": {"Pt": -0.34, "La": -0.2}}, "ground_state": {"method": "r²SCAN", "program": "dft", "energy_above_hull_meV_per_atom": 16, "magnetic_order": "ferromagnetic", "kind_of_order_is_decided_in_this_method": false}, "notes_on_the_results": {"notes": ["The remaining notes are on the crystal's structure and ground state.", "The magnetic order is undecided, since a rougher run with opposed spins, which are slight within the atomic spheres, ended near or below parallel spins and wasn't followed up. DFT often gives a metal weak moments that the real one lacks, so this one's may not be real."]}, "run_times": {"this_property": ["The learned potential PET-OMat, first guess at the structure, which DFT may not use (14 atoms): 8 s on 4 vCPUs (Intel Xeon).", "The learned potential PET-OMat, screening and relaxations of candidate slabs, 3 runs (at most 96 atoms): from 68 s (1 face) to 4.7 min (15 faces) on 16 vCPUs (AMD EPYC), summing to 7.0 min.", "r²SCAN relaxation in a fixed cell, 3 runs (28 atoms, spin-polarised, cell with vacuum): from 2.9 min (30 k-points, 4 steps) to 8.5 min (24 k-points, 7 steps) on 16 vCPUs (AMD EPYC), summing to 16 min.", "r²SCAN single point, 6 runs (spin-polarised): from 4.7 min (28 atoms, 48 k-points, cell with vacuum) to 9.4 min (14 atoms, 528 k-points) on 16 vCPUs (AMD EPYC), summing to 36 min.", "Together these used 16 vCPU-hours.", "These runs were for 3 cuts of its faces together."]}}